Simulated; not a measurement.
{"fragment": "Ni(EtCp)", "formula": "NiC7H9", "covered_by": "(EtCp)*, 2 in the cell, or 1.3 a nm²", "abbreviations": {"EtCp": "ethylcyclopentadienyl, C7H9"}, "face": "NiSi(111)", "about": "Part of a network of reactions for the thermal atomic layer deposition of NiSi on itself. The slab was cut from the crystal at rev-vdW-DF2's lattice (a = 5.156, b = 3.364, c = 5.600 Å), and is 8.2 Å thick, with its lowest 57% of atoms held and Ni and Si outermost. In rev-vdW-DF2 it had the lowest surface energy, by only 1 to 3%, of 39 endings of 9 low-index faces that aren't polar, each in its smallest cell, at chemical potentials midway between those of the film's equilibria with its two neighbouring solids. In rev-vdW-DF2's tests of this slab with Cl, CO and an adatom, a finer k-mesh than the energies' moved an energy of adsorption by up to 0.01 eV (0.8%), a wider cell (where the site was the same) by 0.009 eV (0.7%), and more held layers by 0.03 eV (2.3%), where the percentages are of those energies' mean size.", "method": "Plane-wave PAW DFT in our DFT code. rev-vdW-DF2 made the structures and vibrations, from starts that learned potentials proposed, and r²SCAN+rVV10, optB88-vdW and RPBE are single points on those structures. optB88-vdW is close kin to rev-vdW-DF2, so their agreement shows little. RPBE has no dispersion, so it binds large fragments too weakly, to the slab and to each other. A star marks what is adsorbed. Energies are electronic, with no zero-point energy unless they say so. PET-MAD ran with D3 dispersion. The slab is Ni56Si64, with its lowest 68 atoms held, in a cell of 1.54 nm² by 27.5 Å, with a dipole correction. Its k-mesh is 2×2 shifted for structures and 3×3 shifted for energies, which are extrapolated from a Gaussian smearing of 0.2 eV. Each energy had a search for lower electronic states. rev-vdW-DF2's also tested for a magnet, and the other methods have spin only where it found one. In a bond or a structure the slab's atoms are marked (s) and the layer's (l), and z is from the slab's highest atom under the layer alone. Atoms count as bonded within 1.22 times the sum of their covalent radii plus 0.1 Å, and hollows of different stacking aren't told apart. Wavenumbers are with the slab held still, so by the reduced mass the stretch of a bond to one of its atoms is too low, by up to about half where that atom is much the lighter. The layer is held still too, so the stretch of a heavy atom's bond to one of its light atoms can be several times too low. The layer's copies are spectators, and whatever the equation names is added to them. Every structure has that same count, which stay whole on the slab but are arranged anew, and its energy is taken against the layer alone, as its own search arranged it, which needn't be the lowest way. What is added can squeeze the spectators into the rest of a small cell, which can cost more than on a wide face at this coverage. Only a metal atom that is added, bare or in a complex, may bond to spectators, and not if one of its ligands is their like. Any other bond to one counts as another species, and so as another step. Whether such a layer would form, or last at a process's temperature, isn't tested here.", "the_layer_alone_in_rev-vdW-DF2": {"copies_by_their_bonds": {"C to 1 Si (×3)": 2}}, "known_errors": ["Against 9 binding energies of H, O and small molecules on Ru, Rh and Ir, derived from measurements, the mean absolute error was 0.33 eV (29% of the mean size) in rev-vdW-DF2, 0.49 (43%) in r²SCAN+rVV10, 0.33 (29%) in optB88-vdW and 0.29 (25%) in RPBE. In rev-vdW-DF2, all of them were too strong. RPBE's error is mostly that of NH₃ and two alkanes, which it binds too weakly or not at all. In rev-vdW-DF2, 7 differences between them of over 0.2 eV (0.61 on average) were 25% off, and 100% had the right sign. So rev-vdW-DF2 missed our pass mark (0.2 eV and 25%, with differences under 50% off and 85% right in sign). Trends between faces are barely tested. No measured case had a halogen, a precursor or a large ligand, or was on Mo or a compound.", "In all 26 whole reactions that were checked against tabulated enthalpies (of metal halides, carbonyls and RuO₄), all four methods put the way from the gaseous precursor to the film too far uphill, by a mean 1.6 to 1.9 eV a molecule (47% to 57% of the mean size). Their spread doesn't show this error, and how it's shared among the steps is unknown.", "That check is of clean faces. Among spectators only two values were checked, water's binding among O on Ru and CO's barrier to burning among O on Rh (with 0.44 of a layer, against the measured 0.5), and the mean absolute error was 0.18 eV (20% of the mean size) in rev-vdW-DF2, 0.33 (37%) in r²SCAN+rVV10, 0.18 (21%) in optB88-vdW and 0.27 (30%) in RPBE. These are too few for a pass.", "A lower arrangement may exist. A fragment that is no step's reactant has seldom had such a start.", "Of 161 random states and tops on covered faces, a search twice as long from another seed found one lower by over 0.1 eV for 29 (18%), by 1.12 eV at most, and only a higher one for 25. It found one for 1 of the 2 that had none.", "In 14 random cases with no spin in the narrower cells, VASP's r²SCAN+rVV10 gave the saddles' heights over their two ends within 0.008 eV of this program's on average (1.0% of their mean size), and 0.04 eV at worst."], "search": "The learned potential PET-MAD relaxed 64 starts, and then 32 changes to the lowest. Some were set aside, as it bonded to a spectator (9 starts). Another learned potential relaxed the lowest again. DFT relaxed 4 of the proposed structures.", "reaction": "Ni(solid) + 7 CH4(g) → Ni(EtCp)* + 9.5 H2(g)", "its_energy_eV": {"covered": {"rev-vdW-DF2": 5.31, "r²SCAN+rVV10": 6.01, "optB88-vdW": 5.21, "RPBE": 7.48, "range": "2.27 eV, 38% of their mean size (0.80 eV without RPBE)", "signs": "agree"}, "clean": {"rev-vdW-DF2": 4.96, "r²SCAN+rVV10": 5.66, "optB88-vdW": 4.93, "RPBE": 6.93}}, "rise_from_the_clean_face_eV": {"rev-vdW-DF2": 0.34, "r²SCAN+rVV10": 0.35, "optB88-vdW": 0.27, "RPBE": 0.55, "range": "0.28 eV, 74% of their mean size (0.08 eV without RPBE)", "signs": "agree"}, "in_rev-vdW-DF2": {"bonded": "Ni to 1 Ni and 3 Si", "bonded_on_the_clean_face": "Ni to 1 Ni and 3 Si", "bonds_to_the_slab_Å": {"Ni1–Si(s)": [2.28, 2.29, 2.38], "Ni1–Ni(s)": [2.67]}, "own_bonds_Å": {"C2–C6": 1.53, "Ni1–C9": 2.2, "C6–C9": 1.5, "Ni1–C10": 2.19, "C9–C10": 1.42, "Ni1–C12": 2.14, "C10–C12": 1.43, "Ni1–C14": 2.11, "C12–C14": 1.43, "Ni1–C16": 2.12, "C9–C16": 1.44, "C14–C16": 1.43}, "bader_charge_e": -0.34, "bader_charges_e": {"Ni1": -0.1, "C2": 0.02, "C6": 0.05, "C9": -0.08, "C10": -0.1, "C12": -0.11, "C14": -0.11, "C16": -0.12}, "work_function_eV": {"the_layer_alone": 3.91, "with_it": 3.79}, "wavenumbers_cm-1": "72 80 88 93 133 149 163 194 235 250 278 331 346 428 565 571 616 751 777 783 823 832 863 900 977 1016 1040 1046 1049 1061 1195 1226 1245 1298 1337 1349 1361 1391 1412 1435 1446 1467 2864 2914 2923 2984 3009 3127 3132 3146 3178", "to_the_nearest_spectators_Å": ["H17–H(l) 1.96", "H11–H(l) 2.08"], "structure_Å": "Ni1 0.00 0.00 1.12; C2 3.58 0.24 3.15; H3 3.53 0.83 2.22; H4 4.59 -0.19 3.22; H5 3.45 0.93 3.99; C6 2.52 -0.86 3.16; H7 2.74 -1.61 2.37; H8 2.56 -1.42 4.11; C9 1.11 -0.37 2.97; C10 0.66 0.97 2.96; H11 1.30 1.85 2.98; C12 -0.76 0.98 2.86; H13 -1.41 1.85 2.81; C14 -1.21 -0.38 2.81; H15 -2.25 -0.70 2.74; C16 -0.05 -1.21 2.85; H17 -0.01 -2.30 2.85; Si(s) -1.78 -0.13 -0.47; Ni(s) -0.65 2.00 -0.53; Si(s) 1.41 1.03 -0.37; Si(s) 0.83 -1.64 -0.23; H(l) -1.80 -2.93 2.38; H(l) 0.12 3.55 3.17"}, "notes": ["Some of the clean face's values are from a cell of another width."], "run_times": ["a search for a fragment's layers with the learned potential PET-MAD (200 atoms): 2,948 s on 16 vCPUs (AMD EPYC).", "anneals by molecular dynamics, and relaxations with a learned potential, and not DFT (152 atoms): 121 s on one shared H100.", "relaxations with a learned potential, and not DFT, 2 runs (152 to 169 atoms): 2 to 3 s each on one shared H100.", "rev-vdW-DF2 relaxation of a slab in our DFT code, 8 runs (152 to 169 atoms): 371 to 1,207 s each on 16 vCPUs (AMD EPYC, Intel Xeon).", "rev-vdW-DF2 single point on a slab in our DFT code, with a search for lower electronic states, 3 runs (152 to 169 atoms): 100 to 1,048 s each on 16 vCPUs (AMD EPYC, Intel Xeon).", "a search for a fragment's poses with the learned potential PET-MAD (137 atoms): 883 s on 16 vCPUs (Intel Xeon).", "a search for a fragment's poses among spectators with the learned potential PET-MAD (169 atoms): 1,055 s on 16 vCPUs (Intel Xeon).", "r²SCAN+rVV10 single point on a slab in our DFT code, with a search for lower electronic states, 2 runs (152 to 169 atoms): 411 to 560 s each on 16 vCPUs (AMD EPYC).", "optB88-vdW single point on a slab in our DFT code, with a search for lower electronic states, 2 runs (152 to 169 atoms): 143 to 186 s each on 16 vCPUs (AMD EPYC).", "RPBE single point on a slab in our DFT code, with a search for lower electronic states, 2 runs (152 to 169 atoms): 77 to 148 s each on 16 vCPUs (AMD EPYC).", "rev-vdW-DF2 force constants of an adsorbate by finite differences in our DFT code, 3 runs (169 atoms): 1,419 to 2,586 s each on 16 vCPUs (AMD EPYC, Intel Xeon)."]}